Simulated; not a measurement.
{"formula": "KCrP2Se5S2", "space_group": "C2", "property": "refractive index and optical absorption", "method": {"name": "r²SCAN+rVV10 by independent particles, moved to HSE06's gap, without excitons, local fields, phonons or spin–orbit coupling", "program": "dft", "known_error": "We have no test on magnets, and in our tests on 54 other crystals with direct gaps over 1.2 eV, it missed the refractive index measured below the gap by 3% on average."}, "notes": ["In a magnet one shift for all transitions is crude, and those within an ion's own shell, which colour many such crystals, are missing.", "HSE06 can open a false gap in a magnetic chalcogenide, pnictide or intermetallic compound of V, Cr, Fe, Co or Ni that is really a metal, or make a real gap far too wide: in one of our tests three times the measured one.", "The onsets share the error of HSE06's gap. In our tests on 44 magnetic insulators of 3d metals, HSE06 missed the measured gap, mostly an edge of absorption, by 0.7 eV on average, and was usually too wide.", "The remaining notes are on the crystal's structure and ground state.", "Without a U, the gap in r²SCAN+rVV10 of a compound with moments on an open d shell can be several times too narrow.", "r²SCAN+rVV10 can choose the wrong magnetic order, or give one to a crystal that really has none."], "caution": "The crystal's structure or ground state is in some doubt; see the notes after the results.", "values": {"refractive_index_at_long_wavelengths": 2.47, "electronic_permittivity": 6.12, "refractive_index_at_589_nm": 2.7, "refractive_index_at_589_nm_by_polarisation": {"perpendicular to the ab plane": 2.48, "along b": 2.8, "along a": 2.81}, "birefringence_at_long_wavelengths": 0.217, "birefringence_at_589_nm": 0.324, "abbe_number": null, "onset_of_direct_absorption_at_1_per_μm_eV": 2.67, "onset_above_band_gap_eV": 0.0, "onset_of_direct_absorption_at_10_per_μm_eV": 2.94, "direct_absorption_at_589_nm_per_μm": 0, "efficiency_of_an_ideal_solar_cell_0.5_μm_thick_by_direct_absorption_percent": 9.3}, "structure": {"cell": {"a": 8.902, "b": 9.87, "c": 6.584, "beta": 101.38}, "sites": [["K", "2a", 0, 0, 0], ["Cr", "2b", 0, 0.5028, 0.5], ["P", "4c", 0.2098, 0.8547, 0.5795], ["Se", "2b", 0, 0.9955, 0.5], ["Se", "4c", 0.1574, 0.6758, 0.7469], ["Se", "4c", 0.1864, 0.3256, 0.6913], ["S", "4c", 0.146, 0.4798, 0.2308]], "relaxed_in": "r²SCAN+rVV10", "starting_structure": "a calculated one from the Open Quantum Materials Database"}, "ground_state": {"method": "r²SCAN+rVV10", "program": "dft", "energy_above_hull_meV_per_atom": 3, "magnetic_order": "antiferromagnetic"}, "notes_on_the_results": {"notes": ["Every transition is moved up by 0.72 eV, which makes the least direct gap 2.67 eV, as in HSE06. That is also its band gap.", "The transition across r²SCAN+rVV10's least direct gap is weak: its Kane energy 2|p|²/m is 0.22 eV, as a mean over polarisations. The first transition at that point whose mean Kane energy is 1 eV or more lies 0.93 eV higher.", "Some polarisation reaches 1 per μm at 2.67 eV, and at 2.79 eV all of them do, a spread of 0.12 eV. The first polarisation lies along b and the last at 16° from c, 90° apart.", "Up to 10 eV, the mean ε₂, smoothed by 0.1 eV, has peaks of 6.6 at 4.6 eV and 5.8 at 8.0 eV.", "The mean index rises by 0.2769 from 656 to 486 nm, for an Abbe number of 6.1, which doesn't count, since the crystal absorbs at or near those wavelengths.", "Sunlight (AM1.5G) offers 4.3 mA/cm² above the band gap of 2.67 eV, of which a film 500 nm thick on a mirror, with no reflection at its front, absorbs 4.3. With only the radiative loss of a perfect absorber with that gap, a film's efficiency would be 9.3%.", "The remaining notes are on the crystal's structure and ground state.", "The crystal's relaxation moved far from the starting structure."]}, "run_times": {"this_property": ["HSE06 single point with band energies (22 atoms, 20 k-points, bands at 9 k-points, spin-polarised): 81 s on 32 vCPUs (Intel Xeon).", "r²SCAN+rVV10 single point with independent-particle optics (22 atoms, 80 k-points, 40-point k-mesh for the optics, 238 bands, k·p interpolation between the k-points, spin-polarised): 2.6 min on 16 vCPUs (Intel Xeon).", "r²SCAN+rVV10 single point with independent-particle optics (22 atoms, 80 k-points, 1 k-point for the optics, 49 empty bands, spin-polarised): 3.0 min on 16 vCPUs (Intel Xeon).", "Together these used 2.2 vCPU-hours."]}}